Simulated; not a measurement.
{"formula": "Rb3NpGe2O8", "space_group": "C2/m", "property": "Bader charges", "method": {"name": "r²SCAN+U (U = 1 eV on Np), with Bader's analysis of the density", "program": "our DFT code", "known_error": "In our tests on over 100 crystals, our DFT code's and VASP's mean charges of an element differed by 0.01 e in the median, and by about 0.3 e at most, in perchlorates, where our DFT code's match a calculation with all the electrons."}, "notes": ["Sites are numbered by element in the order of the structure's list, and are given only where an element's atoms differ by 0.05 e or more.", "A Bader charge is not an oxidation state: in a salt it's usually smaller, and in an alloy it also counts how the atoms share the space.", "Our own script averages the atoms' charges, and gives any maximum of the density on a bond between two like atoms of a non-metal or metalloid to those atoms.", "The values leave out spin–orbit coupling.", "The remaining notes are on the crystal's structure and ground state.", "The ground state's moments on neptunium are the spins alone, without the orbital moments that spin–orbit coupling brings. The real moments on neptunium, and their order, may be quite different, or they may vanish.", "An order of f orbitals can distort a crystal far more here than it really does.", "With spin–orbit coupling a gap in r²SCAN+U is usually too narrow, so it needn't be nearer the real one than the gap without.", "r²SCAN+U can choose the wrong magnetic order, or give one to a crystal that really has none."], "caution": "The crystal's structure or ground state is in some doubt; see the notes after the results.", "values": {"mean_charges_e": {"Rb": 0.87, "Np": 2.81, "Ge": 2.41, "O": -1.28}, "charges_of_unlike_sites_e": {"O1": -1.22, "O2": -1.34, "O3": -1.28}, "mean_basin_volumes_Å3": {"Rb": 25.3, "Np": 15.3, "Ge": 8.1, "O": 16.9}}, "structure": {"cell": {"a": 9.747, "b": 5.866, "c": 8.5, "beta": 90.58}, "sites": [["Rb", "2a", 0, 0, 0], ["Rb", "4i", 0.3092, 0, 0.2128], ["Np", "2c", 0, 0, 0.5], ["Ge", "4i", 0.344, 0, 0.7079], ["O", "4i", 0.2066, 0, 0.566], ["O", "4i", 0.2791, 0, 0.8928], ["O", "8j", 0.0512, 0.2573, 0.3248]], "relaxed_in": "r²SCAN+U (U = 1 eV on Np)", "starting_structure": "a calculated one from the Alexandria database"}, "ground_state": {"method": "r²SCAN+U", "program": "our DFT code", "energy_above_hull_meV_per_atom": 39, "magnetic_order": "ferromagnetic", "kind_of_order_is_decided_in_this_method": false}, "notes_on_the_results": {"notes": ["The remaining notes are on the crystal's structure and ground state.", "The crystal's relaxation moved far from the starting structure.", "The crystal's relaxation began in space group P-3m1 with 14 atoms in the primitive cell, and didn't keep that symmetry.", "The magnetic order is undecided, since the lowest states are too close to rank with confidence."]}, "run_times": {"this_property": ["Our DFT code, r²SCAN+U single point with Bader charges (14 atoms, 192 k-points, spin-polarised): 21 s on 16 vCPUs (AMD EPYC)."]}}